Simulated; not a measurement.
{"formula": "Au4GaSnSb2", "space_group": "I4/mmm", "property": "orbital make-up of the electronic states", "method": {"name": "r²SCAN, with Löwdin's projections of the states", "program": "our DFT code", "known_error": "In our tests on 61 crystals, our DFT code and VASP agreed within 0.05 eV on a centre and 1 point on a share nine times in ten, but another choice of orbitals often changes a share by 10 to 60% of itself, and typically moves a centre by 0.1 eV, or by 0.3 for an early metal's d and 0.7 for a metal's p."}, "notes": ["Our DFT code projects the states on free atoms' orbitals, made orthogonal by Löwdin's method, and our own script averages over energy, so counts and shares are approximate.", "A shell's centre is the mean energy of the middle 80% of its filled states, over all its element's atoms, and its marks are the means around their 10% and 90% points. Its count includes its share of the bonds, so a formally empty shell has one too.", "Energies are from the Fermi level, and states are counted down to −12 eV, or −17 for Ga 4s, Ga 4p, Sn 5s, Sn 5p, Sb 5s and Sb 5p. A shell may have gaps between its marks, so its centre is a mean and needn't be a level. Weight in a distant band can pull a mark far out, and the centre too.", "Densities of states are of both spins, and are converged to about 5%, except beside narrow peaks and in dips. Those at the Fermi level are averaged over about 0.1 eV, so beside a steep edge they take in its tail.", "The rest of the states lies in shells that aren't named, such as most elements' outer s, or in no orbital, as between the atoms. Most metals' empty p shells aren't projected on, so their neighbours' counts and shares take in part of that weight.", "These states are calculated without spin–orbit coupling, which would split Au 5d, Sb 5p and Sn 5p."], "values": {"filled_shells": {"Au 5d": {"electrons_per_atom": 9.6, "centre_eV": -4.87, "lower_mark_eV": -6.0, "upper_mark_eV": -3.6}, "Ga 4s": {"electrons_per_atom": 1.7, "centre_eV": -5.62, "lower_mark_eV": -8.0, "upper_mark_eV": -1.1}, "Ga 4p": {"electrons_per_atom": 1.9, "centre_eV": -3.84, "lower_mark_eV": -7.8, "upper_mark_eV": -0.6}, "Sn 5s": {"electrons_per_atom": 1.7, "centre_eV": -7.04, "lower_mark_eV": -9.0, "upper_mark_eV": -1.9}, "Sn 5p": {"electrons_per_atom": 2.5, "centre_eV": -3.34, "lower_mark_eV": -6.7, "upper_mark_eV": -0.4}, "Sb 5s": {"electrons_per_atom": 1.8, "centre_eV": -9.33, "lower_mark_eV": -11.2, "upper_mark_eV": -2.5}, "Sb 5p": {"electrons_per_atom": 3.4, "centre_eV": -3.57, "lower_mark_eV": -6.6, "upper_mark_eV": -0.5}}, "states_at_the_fermi_level_per_eV_per_atom": 0.4, "mean_states_per_eV_per_atom_in_ranges_from_the_fermi_level": {"−1.5 to 0 eV": 0.41, "−0.3 to 0 eV": 0.41, "0 to 0.3 eV": 0.42, "0 to 1.5 eV": 0.4}, "shares_at_the_fermi_level_percent": {"Sb 5p": 36, "Sn 5p": 21, "Au 5d": 12, "Ga 4p": 12, "Sb 5s": 3, "Ga 4s": 3, "Sn 5s": 1, "the rest": 12}, "states_at_the_fermi_level_per_eV_per_atom_of_its_element": {"Au 5d": 0.097, "Ga 4s": 0.09, "Ga 4p": 0.38, "Sn 5s": 0.047, "Sn 5p": 0.68, "Sb 5s": 0.048, "Sb 5p": 0.58}}, "structure": {"cell": {"a": 5.618, "c": 11.299}, "sites": [["Au", "4c", 0, 0.5, 0], ["Au", "4e", 0, 0, 0.2373], ["Ga", "2a", 0, 0, 0], ["Sn", "2b", 0, 0, 0.5], ["Sb", "4d", 0, 0.5, 0.25]], "relaxed_in": "r²SCAN", "starting_structure": "a calculated one from the Alexandria database"}, "ground_state": {"method": "r²SCAN", "program": "our DFT code", "energy_above_hull_meV_per_atom": 59, "magnetic_order": "none"}, "notes_on_the_results": {"notes": ["Within 1.5 eV of the Fermi level the density of states, per eV and atom and averaged over about 0.1 eV, is highest (0.46) at −0.30 eV. Within 1.5 eV of the Fermi level it is lowest (0.37) at −1.25 eV.", "The remaining notes are on the crystal's structure and ground state.", "The crystal's relaxation began in space group Fmmm with 8 atoms in the primitive cell, and ended within 0.03 Å of the higher symmetry of space group I4/mmm."]}, "run_times": {"this_property": ["Our DFT code, r²SCAN single point with density of states (8 atoms, 7×7×7 k-mesh, 13×13×13 k-mesh for the density of states): 29 s on 16 vCPUs (AMD EPYC)."]}}